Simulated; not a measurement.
{"formula": "Sc5Ir2", "space_group": "C2/c", "property": "orbital make-up of the electronic states", "method": {"name": "r²SCAN, with Löwdin's projections of the states", "program": "our DFT code", "known_error": "In our tests on 61 crystals, our DFT code and VASP agreed within 0.05 eV on a centre and 1 point on a share nine times in ten, but another choice of orbitals often changes a share by 10 to 60% of itself, and typically moves a centre by 0.1 eV, or by 0.3 for an early metal's d and 0.7 for a metal's p."}, "notes": ["Our DFT code projects the states on free atoms' orbitals, made orthogonal by Löwdin's method, and our own script averages over energy, so counts and shares are approximate.", "A shell's centre is the mean energy of the middle 80% of its filled states, over all its element's atoms, and its marks are the means around their 10% and 90% points. Its count includes its share of the bonds, so a formally empty shell has one too.", "Energies are from the Fermi level, and states are counted down to −12 eV, or −17 for Sc 3d. A shell may have gaps between its marks, so its centre is a mean and needn't be a level. Weight in a distant band can pull a mark far out, and the centre too.", "Densities of states are of both spins, and are converged to about 5%, except beside narrow peaks and in dips. Those at the Fermi level are averaged over about 0.1 eV, so beside a steep edge they take in its tail.", "The rest of the states lies in shells that aren't named, such as most elements' outer s, or in no orbital, as between the atoms. Most metals' empty p shells aren't projected on, so their neighbours' counts and shares take in part of that weight.", "The d shell of Sc is wide enough to take in part of the neighbours' states, so its weight in the filled states and at the Fermi level can be too high.", "These states are calculated without spin–orbit coupling, which would split Ir 5d."], "values": {"filled_shells": {"Sc 3d": {"electrons_per_atom": 1.8, "centre_eV": -1.96, "lower_mark_eV": -3.8, "upper_mark_eV": -0.2}, "Ir 5d": {"electrons_per_atom": 8.2, "centre_eV": -3.13, "lower_mark_eV": -3.7, "upper_mark_eV": -2.4}}, "states_at_the_fermi_level_per_eV_per_atom": 0.87, "mean_states_per_eV_per_atom_in_ranges_from_the_fermi_level": {"−1.5 to 0 eV": 0.57, "−0.3 to 0 eV": 0.87, "0 to 0.3 eV": 1.01, "0 to 1.5 eV": 1.13}, "shares_at_the_fermi_level_percent": {"Sc 3d": 76, "Ir 5d": 4, "the rest": 20}, "states_at_the_fermi_level_per_eV_per_atom_of_its_element": {"Sc 3d": 0.92, "Ir 5d": 0.13}}, "structure": {"cell": {"a": 14.464, "b": 6.121, "c": 6.746, "beta": 96.72}, "sites": [["Sc", "4e", 0, 0.0695, 0.25], ["Sc", "8f", 0.0902, 0.3703, 0.921], ["Sc", "8f", 0.2228, 0.0585, 0.3176], ["Ir", "8f", 0.1098, 0.222, 0.5691]], "relaxed_in": "r²SCAN", "starting_structure": "a calculated one from the Alexandria database"}, "ground_state": {"method": "r²SCAN", "program": "our DFT code", "energy_above_hull_meV_per_atom": 37, "magnetic_order": "none"}, "notes_on_the_results": {"notes": ["Within 1.5 eV of the Fermi level the density of states, per eV and atom and averaged over about 0.1 eV, is highest (1.73) at +1.35 eV. Within 1.5 eV of the Fermi level it is lowest (0.33) at −1.45 eV."]}, "run_times": {"this_property": ["Our DFT code, r²SCAN single point with density of states (14 atoms, 294 k-points, 1,440-point k-mesh for the density of states): 81 s on 16 vCPUs (AMD EPYC)."]}}